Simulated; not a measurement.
{"material": "amorphous SiO₂/largely crystalline HfO₂ with an oxide layer of 75% Y and 25% Li", "family": "dipole layers between amorphous silica and largely crystalline hafnia", "design": {"dopant": "Li", "codopant": "Y", "share": 75}, "added_cations_1e14_per_cm2": {"Li": 1.81, "Y": 5.44}, "method": "Learned potentials made this structure. NEP89 quenched the two films, and PET-MAD relaxed them, and then, with every mass set to 25 u, melted the middle of the stack at 5000 K, held it at 3200 K for 4.5 ps, cooled it to 1400 K in 9 ps and then to 100 K, and relaxed it. r²SCAN at 500 eV (PAW, Γ point, dipole correction) then relaxed it for up to 12 steps, towards 0.12 eV/Å. Atoms tagged 0 stayed where the potentials put them, and those tagged 2 moved as one body. The undoped stacks' and crystalline oxides' values were calculated beforehand in the DFT code, with the same PAW files. A threshold shift is the vacuum step of a blank, which is the same stack with a layer of HfO₂, less this stack's.", "check_against_measurements": "This method missed its check: for six elements, differences between mean shifts were 0.32 V off, where 0.25 was allowed and predicting no change gives 0.44. That supports a large change's direction, and not its size. The other quantities are unchecked. No measured shift was compared for Li. Measured with Y alone, in other stacks: −0.14 V for 0.1 nm of its oxide, and −0.22 V for 0.7 nm (Zheng et al., IEEE Transactions on Electron Devices, 2022).", "limits": "There is no silicon channel, gate metal or fixed charge, and the layer was put at the interface by hand. The potentials have no explicit long-range electrostatics. PET-MAD's energies favour large dipoles more than r²SCAN's do, so it probably exaggerates differences between layers. The slab's free faces can set its gap. The melt's height is fixed by an assumed volume for each oxide, which the added thickness mostly repeats.", "note": "This is one small glass. Its step scatters from glass to glass by 0.6 to 1.2 V, depending on the layer, so only the mean of many is a prediction. A state's shares are as the DFT code divides it among the atoms, and another division would give other shares.", "zero_of_the_shifts": "The blank only adds HfO₂ to HfO₂, which should shift nothing, yet its vacuum step lies 0.26 ± 0.05 V from that of the stack with no layer, for an unknown cause. So the zero of these shifts is unsure by about that much, and those from the blank were mostly more negative than the measured ones.", "threshold_shift_of_all_cells_V": {"mean": -0.529, "standard_error": 0.073, "cells": 128, "mean_from_the_stack_with_no_layer": -0.265}, "r2SCAN": {"vacuum_step_hafnia_less_silica_eV": -1.446, "slab_gap_eV": 3.739, "highest_filled_state_shares": {"O": 0.93, "Si": 0.05, "Hf": 0.0, "Y": 0.0, "Li": 0.02}, "lowest_empty_state_shares": {"O": 0.39, "Si": 0.0, "Hf": 0.61, "Y": 0.0, "Li": 0.0}, "threshold_shift_V": -0.199, "largest_force_left_eV_per_angstrom": 0.391, "dopants": {"Li": {"effective_coordination_number": 3.28, "oxygen_bond_angstrom": 1.932, "share_of_its_oxygens_on_Si": 0.5, "share_of_its_oxygens_on_Hf": 0.5}, "Y": {"effective_coordination_number": 5.6, "oxygen_bond_angstrom": 2.278, "share_of_its_oxygens_on_Si": 0.44, "share_of_its_oxygens_on_Hf": 0.63}}, "Si_O_Si_bridges": 44, "oxygens_on_one_Si": 9, "O_O_bonds": 0}, "structure_from_the_learned_potentials": {"cell_angstrom": [10.5, 10.5, 29.0], "elements": "O O O O O O Si Si Si O O O Si O Si Si Si Si O O O O O Si O O O Si O O Si O O O Si O O O Si O O Si O O O O O Si Si O Si O O O O O Si O O Si O Si O Si Si Si O O Si O O O O Hf Hf O Hf Hf O O Hf O O O Hf O O O O O O O Hf O Hf O O O O O Hf Hf O O O Hf Hf Hf O Hf O Hf O O O Hf O Hf O O O O O Hf O O O O O Hf O O Hf O Hf O O O Hf O O Hf Hf O O O Y O O Y O Y Y Y Li O Y O Li O O O", "tags": "110011000000110100011000011101011011011011000001000010111000010101010111122221121222212121222121212221222112111121121212212111122212111111112212111111111111111111", "positions_angstrom": [[1.129, 6.431, 11.704], [4.085, 5.412, 11.139], [2.245, 6.961, 6.074], [9.739, 0.756, 5.287], [0.726, 1.306, 11.325], [6.846, 10.367, 10.488], [4.377, 3.445, 6.855], [8.325, 4.834, 6.635], [2.793, 5.748, 7.002], [3.972, 4.904, 6.223], [1.731, 2.239, 8.925], [9.006, 8.667, 5.615], [7.192, 9.98, 14.789], [8.371, 8.895, 15.22], [6.05, 4.673, 8.863], [7.744, 0.274, 11.758], [5.438, 9.182, 6.691], [8.047, 7.608, 6.412], [8.058, 1.578, 7.058], [4.051, 3.951, 13.241], [3.175, 7.688, 10.594], [2.16, 9.079, 7.824], [0.265, 2.458, 6.864], [9.608, 6.411, 8.646], [4.755, 3.789, 8.415], [6.852, 3.746, 9.945], [2.981, 7.584, 13.335], [0.346, 10.185, 11.332], [3.973, 8.956, 6.016], [9.482, 5.014, 12.677], [6.451, 1.424, 6.936], [7.887, 1.994, 11.788], [5.447, 6.33, 13.42], [10.213, 9.863, 7.494], [10.418, 5.37, 11.431], [0.526, 3.84, 10.952], [1.187, 9.284, 5.417], [5.594, 6.16, 9.389], [3.886, 2.473, 12.425], [9.506, 5.06, 7.748], [9.538, 5.981, 10.19], [4.921, 5.128, 12.515], [5.422, 9.258, 8.334], [1.712, 4.614, 7.474], [3.032, 2.526, 6.741], [6.487, 8.022, 6.285], [5.645, 2.652, 6.223], [4.021, 6.457, 9.845], [9.346, 2.083, 6.198], [3.34, 6.514, 8.314], [2.411, 8.58, 6.288], [6.914, 4.845, 7.482], [9.251, 10.174, 11.598], [8.411, 7.38, 8.021], [0.67, 9.689, 9.83], [7.146, 10.253, 13.171], [1.476, 2.544, 10.512], [0.404, 7.352, 8.418], [8.251, 6.157, 5.698], [1.647, 2.975, 7.496], [6.047, 0.08, 6.132], [2.146, 7.699, 12.002], [5.942, 1.275, 8.468], [6.662, 3.045, 11.395], [10.173, 9.781, 5.873], [5.535, 0.027, 9.457], [8.738, 3.546, 5.714], [4.169, 0.104, 10.201], [0.667, 8.96, 8.438], [6.453, 4.384, 12.344], [3.386, 1.554, 13.6], [2.879, 2.77, 11.207], [1.82, 7.321, 19.146], [2.054, 4.469, 22.181], [9.051, 4.463, 22.187], [0.302, 0.328, 21.889], [0.307, 7.053, 23.282], [7.346, 8.389, 19.546], [6.816, 1.561, 18.219], [7.305, 5.578, 21.902], [8.095, 7.578, 16.735], [7.305, 0.329, 21.896], [5.556, 5.909, 23.713], [0.286, 3.049, 21.698], [3.803, 1.8, 23.282], [6.995, 6.696, 18.474], [2.052, 0.66, 23.699], [4.374, 6.474, 18.927], [5.55, 3.097, 23.666], [2.116, 9.643, 20.027], [2.062, 8.353, 23.645], [3.821, 8.302, 21.693], [0.298, 1.801, 23.281], [5.984, 4.213, 15.663], [3.812, 7.055, 23.281], [10.224, 0.916, 14.114], [9.058, 8.35, 23.659], [3.806, 6.197, 16.382], [2.058, 5.913, 23.705], [2.045, 3.099, 23.648], [5.557, 9.714, 22.177], [0.252, 8.598, 19.403], [9.054, 0.655, 23.707], [3.806, 0.329, 21.887], [5.562, 8.351, 23.657], [7.501, 2.943, 19.559], [5.551, 0.136, 17.45], [5.556, 4.464, 22.19], [0.514, 9.833, 17.861], [3.769, 2.972, 19.551], [1.794, 1.917, 19.304], [5.535, 5.474, 17.401], [5.548, 0.654, 23.704], [4.198, 1.168, 18.727], [2.164, 4.315, 20.038], [7.301, 1.801, 23.289], [3.829, 9.34, 17.776], [9.053, 9.714, 22.18], [1.962, 1.227, 16.473], [9.06, 5.907, 23.711], [3.811, 3.05, 21.7], [7.158, 9.277, 17.756], [3.809, 5.577, 21.897], [2.316, 0.337, 18.199], [3.915, 3.925, 17.772], [5.574, 3.808, 20.049], [5.21, 1.638, 16.157], [9.044, 3.098, 23.664], [7.299, 3.048, 21.704], [2.055, 9.718, 22.173], [9.365, 7.492, 18.4], [0.303, 5.575, 21.896], [3.716, 8.218, 19.527], [9.01, 4.4, 20.079], [0.19, 3.145, 19.569], [7.277, 4.128, 17.875], [9.214, 1.89, 19.667], [8.999, 9.428, 20.115], [10.002, 4.139, 16.158], [5.551, 9.228, 19.989], [0.301, 8.3, 21.696], [7.309, 7.054, 23.288], [7.095, 2.647, 16.359], [7.311, 8.299, 21.698], [7.687, 0.786, 15.612], [8.444, 3.472, 14.79], [10.088, 2.744, 13.242], [5.324, 2.205, 11.693], [6.422, 6.77, 15.948], [4.457, 7.625, 14.92], [9.016, 5.949, 15.907], [3.309, 2.608, 15.473], [7.416, 5.345, 14.322], [10.012, 0.569, 16.113], [8.63, 5.628, 18.77], [9.311, 2.457, 16.958], [2.391, 5.567, 18.085], [5.733, 9.513, 15.378], [3.227, 9.313, 9.483], [0.902, 3.618, 14.916], [0.424, 4.48, 17.923], [1.264, 9.104, 12.12]]}, "structure_after_r2SCAN": {"cell_angstrom": [10.5, 10.5, 29.0], "elements": "O O O O O O Si Si Si O O O Si O Si Si Si Si O O O O O Si O O O Si O O Si O O O Si O O O Si O O Si O O O O O Si Si O Si O O O O O Si O O Si O Si O Si Si Si O O Si O O O O Hf Hf O Hf Hf O O Hf O O O Hf O O O O O O O Hf O Hf O O O O O Hf Hf O O O Hf Hf Hf O Hf O Hf O O O Hf O Hf O O O O O Hf O O O O O Hf O O Hf O Hf O O O Hf O O Hf Hf O O O Y O O Y O Y Y Y Li O Y O Li O O O", "tags": "110011000000110100011000011101011011011011000001000010111000010101010111122221121222212121222121212221222112111121121212212111122212111111112212111111111111111111", "positions_angstrom": [[1.14, 6.254, 11.762], [4.044, 5.21, 11.034], [2.245, 6.961, 6.074], [9.739, 0.756, 5.287], [0.571, 1.256, 11.074], [6.691, 10.207, 10.37], [4.377, 3.445, 6.855], [8.325, 4.834, 6.635], [2.793, 5.748, 7.002], [3.972, 4.904, 6.223], [1.731, 2.239, 8.925], [9.006, 8.667, 5.615], [7.503, 9.558, 14.451], [8.557, 8.313, 14.632], [6.05, 4.673, 8.863], [7.739, 0.04, 11.499], [5.438, 9.182, 6.691], [8.047, 7.608, 6.412], [8.058, 1.578, 7.058], [4.166, 3.634, 13.085], [3.19, 7.567, 10.664], [2.16, 9.079, 7.824], [0.265, 2.458, 6.864], [9.608, 6.411, 8.646], [4.755, 3.789, 8.415], [6.981, 3.695, 9.783], [2.993, 7.376, 13.376], [0.282, 10.112, 11.545], [3.973, 8.956, 6.016], [9.41, 4.799, 12.53], [6.451, 1.424, 6.936], [7.904, 1.785, 11.55], [5.518, 6.066, 13.236], [10.213, 9.863, 7.494], [10.413, 5.278, 11.375], [0.518, 3.78, 10.866], [1.187, 9.284, 5.417], [5.606, 6.138, 9.433], [3.996, 2.162, 12.189], [9.506, 5.06, 7.748], [9.544, 5.972, 10.187], [4.942, 4.871, 12.357], [5.422, 9.258, 8.334], [1.712, 4.614, 7.474], [3.032, 2.526, 6.741], [6.487, 8.022, 6.285], [5.645, 2.652, 6.223], [4.01, 6.391, 9.839], [9.346, 2.083, 6.198], [3.34, 6.514, 8.314], [2.411, 8.58, 6.288], [6.914, 4.845, 7.482], [9.173, 9.906, 11.186], [8.411, 7.38, 8.021], [0.782, 9.567, 9.913], [7.205, 10.008, 12.921], [1.446, 2.462, 10.462], [0.404, 7.352, 8.418], [8.251, 6.157, 5.698], [1.647, 2.975, 7.496], [6.047, 0.08, 6.132], [2.149, 7.533, 12.043], [5.942, 1.275, 8.468], [6.719, 2.869, 11.137], [10.173, 9.781, 5.873], [5.406, 0.016, 9.394], [8.738, 3.546, 5.714], [4.027, 0.152, 10.113], [0.667, 8.96, 8.438], [6.485, 4.141, 12.153], [3.812, 1.154, 13.369], [2.801, 2.584, 11.246], [2.146, 6.964, 18.648], [2.409, 4.108, 21.676], [9.406, 4.102, 21.682], [0.657, -0.033, 21.384], [0.662, 6.692, 22.777], [7.74, 7.949, 19.09], [7.178, 1.121, 17.847], [7.66, 5.217, 21.397], [8.404, 7.162, 16.274], [7.66, -0.032, 21.391], [5.912, 5.548, 23.208], [0.642, 2.688, 21.193], [4.158, 1.439, 22.777], [7.374, 6.234, 18.115], [2.407, 0.299, 23.194], [4.698, 6.082, 18.512], [5.906, 2.736, 23.161], [2.452, 9.29, 19.506], [2.417, 7.992, 23.14], [4.176, 7.941, 21.188], [0.654, 1.44, 22.776], [6.132, 3.679, 15.355], [4.167, 6.694, 22.776], [10.478, 0.315, 13.196], [9.413, 7.989, 23.154], [4.1, 5.717, 16.028], [2.413, 5.552, 23.2], [2.401, 2.738, 23.143], [5.913, 9.354, 21.672], [0.598, 8.283, 18.847], [9.409, 0.294, 23.202], [4.162, -0.032, 21.382], [5.917, 7.99, 23.152], [7.877, 2.557, 19.092], [5.941, -0.381, 17.152], [5.912, 4.103, 21.684], [0.882, 9.483, 17.25], [4.093, 2.542, 19.096], [2.144, 1.525, 18.796], [5.864, 5.005, 17.091], [5.904, 0.293, 23.2], [4.534, 0.738, 18.293], [2.5, 3.915, 19.554], [7.656, 1.44, 22.784], [4.142, 8.891, 17.248], [9.408, 9.353, 21.675], [2.375, 0.925, 15.972], [9.415, 5.546, 23.206], [4.166, 2.689, 21.195], [7.57, 8.841, 17.32], [4.164, 5.216, 21.392], [2.677, -0.03, 17.664], [4.213, 3.48, 17.341], [5.917, 3.479, 19.488], [5.667, 1.102, 15.788], [9.4, 2.737, 23.16], [7.654, 2.687, 21.199], [2.411, 9.358, 21.668], [9.715, 7.124, 17.915], [0.659, 5.214, 21.391], [4.032, 7.832, 19.046], [9.388, 4.029, 19.582], [0.544, 2.751, 19.068], [7.747, 3.685, 17.362], [9.571, 1.509, 19.217], [9.37, 9.052, 19.617], [10.21, 3.713, 15.718], [5.913, 8.871, 19.417], [0.656, 7.939, 21.191], [7.665, 6.694, 22.783], [7.45, 2.129, 15.96], [7.666, 7.938, 21.194], [8.216, 0.304, 15.209], [8.567, 3.052, 14.419], [9.99, 2.49, 12.747], [5.345, 2.092, 11.29], [6.67, 6.322, 15.667], [4.628, 7.36, 14.781], [9.265, 5.531, 15.483], [4.029, 2.358, 15.175], [7.548, 4.996, 13.996], [10.698, 0.326, 15.404], [9.041, 5.235, 18.253], [9.74, 1.956, 16.476], [2.69, 5.165, 17.64], [6.086, 9.116, 15.152], [2.831, 9.41, 9.802], [0.859, 3.051, 14.332], [0.76, 4.072, 17.411], [1.274, 8.905, 12.141]]}, "run_times": ["melt and quench of 2 cells with the learned potential PET-MAD, 64 runs (162 atoms): 1,920 to 5,790 s each on 4 vCPUs (AMD EPYC, Intel Xeon).", "r²SCAN relaxation, 128 runs (162 atoms): 92 to 1,271 s each on 16 vCPUs (AMD EPYC, Intel Xeon).", "HSE06 single point, 4 runs (162 atoms): 438 to 804 s each on 16 vCPUs (AMD EPYC, Intel Xeon)."]}